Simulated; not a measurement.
{"formula": "SrMn(PO4)2", "space_group": "P-1", "property": "effective masses", "method": {"name": "r²SCAN+U without spin–orbit coupling or phonons, as the bare bands' conductivity masses, averaged over each edge's carriers at 300 K", "program": "The DFT code and BoltzTraP2 26.3.1"}, "notes": ["A carrier's mass is the harmonic mean over directions.", "The distance to the next band is the least at one k-point, among the states within 0.1 eV of the edge.", "A density-of-states mass is that of one band with both spins which would hold as many carriers.", "The moments are held in their order, which a real crystal may have lost at 300 K. Another order, even of nearly the same energy, can halve or double a heavy mass.", "Values are capped at 50 mₑ. A heavier mass is only rough, and the interpolation's noise can make it far too light.", "These masses can depend strongly on the U, and with the same U two codes differed by a quarter in one of our tests. Real carriers in such a crystal may hop as small polarons, which are left out.", "Coordinates of k are in the reciprocal axes of the conventional cell.", "The remaining notes are on the crystal's structure and ground state.", "In our tests on oxides, the gap in r²SCAN with a U missed measured ones by 0.5 eV on average, and was about as often too wide as too narrow.", "r²SCAN+U can choose the wrong magnetic order, or give one to a crystal that really has none."], "caution": "Some of these results are doubtful; see the notes after them.", "structure": {"cell": {"a": 5.43, "b": 6.802, "c": 8.954, "alpha": 109.1, "beta": 99.92, "gamma": 98.91}, "sites": [["Sr", "2i", 0.2825, 0.2519, 0.0404], ["Mn", "2i", 0.3489, 0.6533, 0.438], ["P", "2i", 0.1338, 0.4655, 0.6927], ["P", "2i", 0.3795, 0.9546, 0.2465], ["O", "2i", 0.0452, 0.7489, 0.4372], ["O", "2i", 0.0784, 0.4029, 0.3002], ["O", "2i", 0.1258, 0.9389, 0.1388], ["O", "2i", 0.2561, 0.476, 0.8588], ["O", "2i", 0.3583, 0.5316, 0.614], ["O", "2i", 0.3887, 0.7307, 0.2642], ["O", "2i", 0.4024, -0.0174, 0.8243], ["O", "2i", 0.4029, 0.1188, 0.4201]], "relaxed_in": "r²SCAN+U (U = 1.7 eV on Mn)", "starting_structure": "a calculated one from the Materials Project"}, "values": {"electron_mass_mₑ": 20, "electron_masses_by_direction_mₑ": {"at 13° from b": 11, "at 16° from the normal to the bc plane": 24, "at 7° from the normal to the ab plane": "over 50"}, "electron_density_of_states_mass_mₑ": 8.5, "effective_density_of_conduction_states_at_300_K_per_cm3": 6.2e+20, "conduction_bottom_at": "zone-boundary point k = (0, 0.5, 0)", "distance_to_the_next_conduction_band_of_its_spin_eV": 0.06, "distance_to_the_conduction_bottom_of_the_other_spin_eV": 1.42, "hole_mass_mₑ": 4.4, "hole_masses_by_direction_mₑ": {"at 2° from a": 1.6, "at 10° from c": 29, "at 5° from the normal to the ac plane": "over 50"}, "hole_density_of_states_mass_mₑ": 4.9, "effective_density_of_valence_states_at_300_K_per_cm3": 2.7e+20, "valence_top_at": "zone-boundary point k = (0, 0.5, 0)", "distance_to_the_next_valence_band_of_its_spin_eV": 0.13, "distance_to_the_valence_top_of_the_other_spin_eV": 0.05}, "ground_state": {"method": "r²SCAN+U", "program": "dft", "energy_above_hull_meV_per_atom": 100, "magnetic_order": "ferromagnetic", "kind_of_order_is_decided_in_this_method": false}, "notes_on_the_results": {"notes": ["Electrons, whose edge lies at the zone-boundary point k = (0, 0.5, 0): 10.8 mₑ at 13° from b, 24.2 at 16° from the normal to the bc plane and 72 at 7° from the normal to the ab plane, with a harmonic mean of 20.2. Their density-of-states mass, that of one band with both spins which would hold as many carriers as all their valleys do, is 8.52 mₑ. At the edge's own wavevector, the next band of its spin lies 0.47 eV higher. Among the states within 0.1 eV of the edge, that vertical distance falls to about 0.06 eV. The other spin's edge lies about 1.42 eV higher.", "Holes, whose edge lies at the zone-boundary point k = (0, 0.5, 0): 1.57 mₑ at 2° from a, 29.2 at 10° from c and 110 at 5° from the normal to the ac plane, with a harmonic mean of 4.40. Their density-of-states mass, that of one band with both spins which would hold as many carriers as all their valleys do, is 4.89 mₑ. At the edge's own wavevector, the next band of its spin lies 0.25 eV lower. Among the states within 0.1 eV of the edge, that vertical distance falls to about 0.13 eV. The other spin's edge lies about 0.05 eV lower.", "The gap of these bands, 1.06 eV, is well under HSE06's, 2.15, but HSE06 can overstate the gaps of such compounds, so either may be the nearer.", "The remaining notes are on the crystal's structure and ground state.", "The crystal's relaxation moved far from the starting structure.", "The crystal lies 100 meV per atom above another structure of this formula, one from OQMD in space group C2/m.", "The magnetic order is undecided, since the lowest states are too close to rank with confidence."], "on_the_method": {"known_error": "We have no test on magnets or on bands as narrow as its electrons' and holes', whose masses depend strongly on the functional and the U, and whose real carriers often hop as small polarons."}}, "run_times": {"this_property": ["r²SCAN+U single point with band energies, 4 runs (24 atoms, 140 k-points, spin-polarised): from 39 s (bands at 101 k-points) to 1.7 min (bands at 290 k-points) on 16 vCPUs, summing to 4.0 min.", "BoltzTraP2, band interpolation and Boltzmann transport (24 atoms, 6 bands, 359 irreducible k-points): 5 s on 4 vCPUs (AMD EPYC).", "Together these used 65 vCPU-minutes."]}}